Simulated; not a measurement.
{"formula": "Tc3Pd", "space_group": "P6_3/mmc", "property": "plasma frequency and Fermi velocity", "method": {"name": "r²SCAN", "program": "The DFT code and BoltzTraP2 26.3.1", "known_error": "In our tests on 28 metals, its plasma frequencies missed the measured ones by 13% in the median and were mostly too high, most of all in the magnets Fe and FeSn, at 1.7 and 2.6 times the measured."}, "notes": ["BoltzTraP2 interpolated the bands from 2376 irreducible k-points. The sums over the Fermi surface are at 300 K, without spin–orbit coupling. The plasma frequency is Drude's, unscreened. All electrons are taken to have one mean free path λ, which isn't calculated. Correlations that make electrons heavier are left out."], "structure": {"cell": {"a": 5.499, "c": 4.36}, "sites": [["Tc", "6h", 0.8423, 0.6846, 0.25], ["Pd", "2c", "1/3", "2/3", 0.25]], "relaxed_in": "r²SCAN", "starting_structure": "a calculated one from the Materials Project"}, "values": {"plasma_frequency_eV": 5.55, "rms_fermi_velocity_1e5_m_per_s": 6.74, "resistivity_times_mean_free_path_1e-16_ohm_m2": 11.4, "lowest_plasma_frequency_eV": 5.05, "highest_plasma_frequency_eV": 6.43, "resistivity_times_mean_free_path_along_best_axis_1e-16_ohm_m2": 8.42, "resistivity_times_mean_free_path_along_worst_axis_1e-16_ohm_m2": 13.9}, "ground_state": {"method": "r²SCAN", "program": "dft", "energy_above_hull_meV_per_atom": 0, "magnetic_order": "none"}, "notes_on_the_results": {"notes": ["The plasma frequency is 5.05 eV in the ab plane and 6.43 along c, with a root mean square of 5.55. On their own k-mesh, these sums have 0.37 states per eV and atom at the Fermi level.", "The resistivity times λ is 13.9 × 10⁻¹⁶ Ω m² in the ab plane and 8.42 along c, with a harmonic mean of 11.4."]}, "run_times": {"this_property": ["r²SCAN single point with band energies, 2 runs (8 atoms, 441 k-points): 18 s (bands at 152 k-points) and 20 s (bands at 72 k-points) on 4 vCPUs (Intel Xeon).", "r²SCAN single point with band energies, 8 runs (8 atoms, 441 k-points): from 4 s (bands at 363 k-points) to 33 s (bands at 1,188 k-points) on 16 vCPUs, summing to 2.0 min.", "BoltzTraP2, band interpolation and Boltzmann transport, 5 runs (8 atoms): from 14 s (11 bands, 363 irreducible k-points) to 80 s (11 bands, 2,376 irreducible k-points) on 4 vCPUs (AMD EPYC), summing to 2.5 min.", "Together these used 44 vCPU-minutes."]}}